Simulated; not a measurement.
{"formula": "Na3Bi3PaSe8", "space_group": "R-3m", "property": "relaxed structure and formation energy", "method": {"name": "r²SCAN+rVV10", "program": "dft", "known_error": "On compounds of Pa to Cm in our tests, with or without rVV10, it missed over 50 measured formation enthalpies by 0.07 to 0.08 eV per atom and 147 volumes by 2.2% on average. Its competing phases and elements may have used any of our builds. Put on one zero, their energies agreed within 0.13 meV per atom in nine of ten, but about one magnetic run in fifty ended in another state."}, "notes": ["A learned potential took the relaxation's first steps, and DFT finished it. No distortion of lower symmetry was looked for, except any that an order of spins or orbitals brings, so the crystal may be unstable against one.", "The values with spin–orbit coupling rest on a further run, with no atom moved and the spins started along c. All the others leave it out. With Pa to Cm we haven't tested the coupling's effect on the formation energy against measurement, and it can differ much between functionals and between programs.", "The hull is built from a list of measured and predicted phases of these elements, in the same method. Most of those were relaxed by a learned potential and then loosely by DFT, which in a few left the potential's cell as it was.", "In our tests the cohesive energies of Th to Cm missed by up to 1 eV per atom.", "Without spin–orbit coupling, which lowers free atoms of Tl, Pb, Bi and Po, the cohesive energy is too high.", "A label such as Se1 counts that element's sites, in the structure's order.", "Our list of phases has no other structure of this formula, so none was compared.", "Few compounds of Pa have been made, so a missing competing phase is likelier than usual.", "A partly filled 5f shell has several states in r²SCAN, and a calculation can end in one that is up to 0.1 eV per atom above the lowest, with another gap and another ranking of the magnetic orders.", "The moments on protactinium are the spins alone, without the orbital moment, which opposes the spin and is usually as large or larger. The real moments on protactinium, and their order, may be quite different, or they may vanish.", "Protactinium has no stable isotope, so this crystal is radioactive.", "Its gap is called direct or indirect in the zone of the magnetic cell, which is twice as large as the crystal's primitive cell and folds its bands. r²SCAN puts the filled 5f levels of protactinium too high and the empty ones too low, so the real gap may be much wider than r²SCAN's.", "With spin–orbit coupling a gap in r²SCAN+rVV10 is usually too narrow, so it needn't be nearer the real one than the gap without.", "r²SCAN+rVV10 can choose the wrong magnetic order, or give one to a crystal that really has none."], "caution": "Some of these results are doubtful; see the notes after them.", "structure": {"cell": {"a": 8.374, "c": 20.841}, "sites": [["Na", "9d", 0.5, 0, 0.5], ["Bi", "9e", 0.5, 0, 0], ["Pa", "3a", 0, 0, 0], ["Se", "6c", 0, 0, 0.2523], ["Se", "18h", 0.1633, 0.8367, 0.0784]], "relaxed_in": "r²SCAN+rVV10", "before_relaxation": {"source": "a calculated one from the Alexandria database", "space_group": "R-3m", "cell": {"a": 8.487, "c": 21.377}, "sites": [["Na", "9d", 0.5, 0, 0.5], ["Bi", "9e", 0.5, 0, 0], ["Pa", "3a", 0, 0, 0], ["Se", "6c", 0, 0, 0.2541], ["Se", "18h", 0.161, 0.839, 0.0758]]}}, "values": {"formation_energy_eV_per_atom": -0.995, "energy_above_hull_meV_per_atom": 20, "cohesive_energy_eV_per_atom": 3.63, "band_gap_eV": 0.33, "gap_is_direct": false, "least_direct_gap_eV": 0.39, "density_g_per_cm3": 6.13, "volume_Å3_per_atom": 28.13, "magnetic_order": "antiferromagnetic", "kind_of_order_is_decided_in_this_method": false, "net_moment_μB_per_formula_unit": 0.0, "formation_energy_with_spin_orbit_eV_per_atom": -0.934, "band_gap_with_spin_orbit_eV": 0.0, "dimensions_of_bonding": 3, "is_polar": false, "nearest_neighbours_Å": {"Pa–Se": 2.88, "Bi–Se": 2.94, "Na–Se": 3.0}, "neighbours": {"Na": "6 Se (2 at 3.00 and 4 at 3.02 Å) [NaSe₆ octahedron, angles 86 to 94°]", "Bi": "6 Se (4 at 2.94 and 2 at 2.95 Å) [BiSe₆ octahedron, angles 87 to 93°]", "Pa": "6 Se at 2.88 Å [PaSe₆ octahedron]", "Se1": "3 Bi at 2.95 Å and 3 Na at 3.00 Å", "Se2": "1 Pa at 2.88 Å, 2 Bi at 2.94 Å and 2 Na at 3.02 Å"}, "lowest_mixture_of_other_formulas": [{"formula": "NaBiSe2", "space_group": "R-3m", "share_of_atoms": 0.8, "formation_energy_eV_per_atom": -0.859, "structure_is_from": "the Materials Project"}, {"formula": "PaSe2", "space_group": "Pnma", "share_of_atoms": 0.2, "formation_energy_eV_per_atom": -1.637, "structure_is_by_analogy": true}], "energy_above_that_mixture_meV_per_atom": 20}, "notes_on_the_results": {"notes": ["Through its 6 Se, Na shares edges with 4 Na, 4 Bi and 2 Pa, and corners with 6 Bi. Through its 6 Se, Bi shares edges with 4 Na, 4 Bi and 2 Pa, and corners with 6 Na. Through its 6 Se, Pa shares edges with 6 Na and 6 Bi.", "The formation energy is relative to bcc Na, rhombohedral Bi, tetragonal Pa and trigonal Se.", "The magnetic order is undecided, since the lowest states are too close to rank with confidence. The spins lie 8.4 Å or more apart and hardly couple, so they would be paramagnetic at all but the lowest temperatures.", "The gap depends on the order: in r²SCAN+rVV10 and on the same k-points, another state, with a net moment of 1.0 μB per formula unit, has a gap that is 0.06 eV narrower.", "With spin–orbit coupling any gap is at most 0.03 eV."]}, "run_times": {"relaxation_and_ground_state": ["The learned potential PET-MAD, first guess at the structure, which DFT may not use (15 atoms): 11 s on 4 vCPUs (AMD EPYC).", "r²SCAN+rVV10 single point, 2 runs (15 atoms, 3×3×3 k-mesh, spin-polarised): 83 s (light settings) and 1.9 min on 4 vCPUs (Intel Xeon).", "r²SCAN+rVV10 relaxation (15 atoms, 50 k-points, spin-polarised, 6 steps): 23 s on 16 vCPUs (Intel Xeon).", "r²SCAN+rVV10 single point, 7 runs (spin-polarised): from 10 s (15 atoms, 4×4×4 k-mesh, light settings) to 48 s (30 atoms, 64 k-points) on 16 vCPUs, summing to 2.3 min.", "r²SCAN+rVV10 single point, 2 runs (15 atoms, light settings): 15 s (3×3×3 k-mesh) and 32 s (50 k-points, spin-polarised) on 4 vCPUs (Intel Xeon).", "r²SCAN+rVV10 single point with band energies, 3 runs (30 atoms, spin-polarised): from 35 s (18 k-points, bands at 12 k-points) to 2.8 min (64 k-points, bands at 84 k-points) on 16 vCPUs (Intel Xeon), summing to 5.2 min.", "r²SCAN+rVV10+SOC single point with band energies (30 atoms, 18 k-points, bands at 12 k-points): 2.2 min on 16 vCPUs (Intel Xeon).", "Together these used 3.0 vCPU-hours."]}}